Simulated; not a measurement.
{"formula": "La5Ge2As", "space_group": "I4/mcm", "property": "electric field gradients and quadrupole couplings", "method": {"name": "r²SCAN", "program": "dft", "known_error": "In our tests on 74 crystals, none a known magnet or with a U, 83 quadrupole couplings lay typically 10% from the measured ones, but small ones can be far off, and in four salts with nearly degenerate d orbitals Fe's Mössbauer splittings were mostly 1.6 to 3 times too large."}, "notes": ["The gradients are for atoms at rest. Vzz is the tensor's principal value of largest size. A coupling is the size of eQVzz/h, for the isotope's tabulated quadrupole moment Q (Stone, IAEA, INDC(NDS)-0833, 2021). A site's number counts its element's sites in the structure's order.", "The gradients are those of the magnetic state, whose order, uneven filling of the orbitals or slight distortion can give a site a gradient or an asymmetry that the structure's symmetry forbids. Where it makes a site's atoms differ, the largest is given. An NQR line leaves out the hyperfine field of that order, which would split it.", "The remaining notes are on the crystal's structure and ground state.", "r²SCAN can give a metal moments that are too large, or that the real one lacks, and can choose the wrong order."], "caution": "Some of these results are doubtful; see the notes after them.", "values": {"sites": {"La1": {"Vzz_1e21_V_per_m2": 17.6, "asymmetry": 0.0, "isotope": "139La", "quadrupole_coupling_size_MHz": 87.5, "highest_NQR_line_MHz": 18.7}, "La2": {"Vzz_1e21_V_per_m2": 8.39, "asymmetry": 0.2, "isotope": "139La", "quadrupole_coupling_size_MHz": 41.8, "highest_NQR_line_MHz": 8.92}, "Ge": {"Vzz_1e21_V_per_m2": 9.73, "asymmetry": 0.56, "isotope": "73Ge", "quadrupole_coupling_size_MHz": 46.1, "highest_NQR_line_MHz": 7.49}, "As": {"Vzz_1e21_V_per_m2": 0.51, "asymmetry": 0.0, "Vzz_axis": "along c (towards a neighbouring La)", "isotope": "75As", "quadrupole_coupling_size_MHz": 3.83, "highest_NQR_line_MHz": 1.91}}}, "structure": {"cell": {"a": 8.13, "c": 13.911}, "sites": [["La", "4c", 0, 0, 0], ["La", "16l", 0.1693, 0.6693, 0.1479], ["Ge", "8h", 0.3714, 0.8714, 0], ["As", "4a", 0, 0, 0.25]], "relaxed_in": "r²SCAN", "starting_structure": "a calculated one from the Alexandria database"}, "ground_state": {"method": "r²SCAN", "program": "dft", "energy_above_hull_meV_per_atom": 91, "magnetic_order": "antiferromagnetic", "kind_of_order_is_decided_in_this_method": false}, "notes_on_the_results": {"notes": ["By Löwdin's projections, As's p orbital along the axis of Vzz holds 1.31 electrons, and the two across it 1.29 each on average. These counts move charge from anions to cations, so they compare only between sites with like neighbours, and to about 0.03 electron. In our tests an imbalance of under 0.2 electron followed the gradient poorly.", "At La1, La2 and Ge, a coarser mesh of k-points may change the gradient by up to a quarter, or by 0.04 × 10²¹ V/m² where it is small.", "The remaining notes are on the crystal's structure and ground state.", "The magnetic order is undecided, since the lowest states are too close to rank with confidence."]}, "run_times": {"this_property": ["r²SCAN single point with electric field gradients, 2 runs (32 atoms, spin-polarised): 31 s (75 k-points) and 56 s (128 k-points) on 16 vCPUs (AMD EPYC).", "r²SCAN single point (32 atoms, 100 k-points, spin-polarised): 69 s on 16 vCPUs (AMD EPYC).", "Together these used 42 vCPU-minutes."]}}